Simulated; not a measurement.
{"series": "Responses to fields and strains: AlN with 16 X on cation sites, in a cell of 48 formula units, as a film at +2% strain", "what_changes": "the element X", "about": "These values are gathered from the members' own records, and the series may have further members that aren't given here. A pair of members is compared in the methods that have both. The methods disagree on it if two put it in opposite orders, each by more than any stated margin, and it's otherwise too close to tell if one is within that margin. Signs are counted likewise. A percentage is null where the mean size is within the margin. Agreement between methods doesn't show that they're right.", "quantities": [{"quantity": "the wurtzite phase's static permittivity along c", "methods_and_checks": ["DFT, for one domain at 0 K, from structures that the learned potential PET-MAD proposed. Each functional has its own relaxations. Against measurements, the static permittivity of stress-free cells in r²SCAN+rVV10 had errors of −35 to +15% (9 values) in AlN and its alloys."], "members": [{"member": "Sc", "r²SCAN+rVV10": 14.95, "r²SCAN": 14.81, "PBEsol": 16.49, "LDA": 16.45}, {"member": "Y", "r²SCAN+rVV10": 14.72, "r²SCAN": 14.86, "PBEsol": 15.79, "LDA": 15.33}, {"member": "Gd", "r²SCAN+rVV10": 14.81, "r²SCAN": 14.96, "PBEsol": 15.72, "LDA": 15.31}, {"member": "La", "r²SCAN+rVV10": 18.61, "r²SCAN": 19.06, "PBEsol": 19.54, "LDA": 19.03}, {"member": "Lu", "r²SCAN+rVV10": 13.47, "r²SCAN": 13.48, "PBEsol": 14.49, "LDA": 14.19}, {"member": "In", "r²SCAN+rVV10": 10.92, "r²SCAN": 10.96, "PBEsol": 11.7, "LDA": 11.28}], "agreement": {"margin": 0.05, "all methods": {"on_each_member's_sign": {"agree": 6, "disagree": 0}, "on_each_pair's_order": {"agree": 12, "disagree": 2, "too_close_to_tell": 1}}, "r²SCAN against r²SCAN+rVV10": {"on_each_member's_sign": {"agree": 6, "disagree": 0}, "on_each_pair's_order": {"agree": 13, "disagree": 1, "too_close_to_tell": 1}, "mean_difference": 0.108, "mean_absolute_difference_as_percent_of_the_mean_size": 1.1, "mean_absolute_difference_in_changes_between_members_as_percent_of_their_mean_size": 8.1}, "PBEsol against r²SCAN+rVV10": {"on_each_member's_sign": {"agree": 6, "disagree": 0}, "on_each_pair's_order": {"agree": 14, "disagree": 1}, "mean_difference": 1.04, "mean_absolute_difference_as_percent_of_the_mean_size": 7.1, "mean_absolute_difference_in_changes_between_members_as_percent_of_their_mean_size": 10.2}, "LDA against r²SCAN+rVV10": {"on_each_member's_sign": {"agree": 6, "disagree": 0}, "on_each_pair's_order": {"agree": 14, "disagree": 0, "too_close_to_tell": 1}, "mean_difference": 0.685, "mean_absolute_difference_as_percent_of_the_mean_size": 4.7, "mean_absolute_difference_in_changes_between_members_as_percent_of_their_mean_size": 15.6}}}, {"quantity": "the wurtzite phase's e33, in C/m²", "methods_and_checks": ["DFT, for one domain at 0 K, from structures that the learned potential PET-MAD proposed. Each functional has its own relaxations. Against measurements, the constants e of stress-free cells in r²SCAN+rVV10 had errors of −13 to +24% (14 values) in AlN and its alloys."], "members": [{"member": "Sc", "r²SCAN+rVV10": 3.29, "r²SCAN": 3.17, "PBEsol": 3.61, "LDA": 3.81}, {"member": "Y", "r²SCAN+rVV10": 2.37, "r²SCAN": 2.32, "PBEsol": 2.57, "LDA": 2.63}, {"member": "Gd", "r²SCAN+rVV10": 2.14, "r²SCAN": 2.08, "PBEsol": 2.31, "LDA": 2.38}, {"member": "La", "r²SCAN+rVV10": 1.33, "r²SCAN": 1.26, "PBEsol": 1.51, "LDA": 1.56}, {"member": "Lu", "r²SCAN+rVV10": 2.68, "r²SCAN": 2.61, "PBEsol": 2.85, "LDA": 2.96}, {"member": "In", "r²SCAN+rVV10": 1.67, "r²SCAN": 1.61, "PBEsol": 1.66, "LDA": 1.72}], "agreement": {"margin": 0.015, "all methods": {"on_each_member's_sign": {"agree": 6, "disagree": 0}, "on_each_pair's_order": {"agree": 15, "disagree": 0}}, "r²SCAN against r²SCAN+rVV10": {"on_each_member's_sign": {"agree": 6, "disagree": 0}, "on_each_pair's_order": {"agree": 15, "disagree": 0}, "mean_difference": -0.0717, "mean_absolute_difference_as_percent_of_the_mean_size": 3.2, "mean_absolute_difference_in_changes_between_members_as_percent_of_their_mean_size": 3.0}, "PBEsol against r²SCAN+rVV10": {"on_each_member's_sign": {"agree": 6, "disagree": 0}, "on_each_pair's_order": {"agree": 15, "disagree": 0}, "mean_difference": 0.172, "mean_absolute_difference_as_percent_of_the_mean_size": 7.8, "mean_absolute_difference_in_changes_between_members_as_percent_of_their_mean_size": 13.4}, "LDA against r²SCAN+rVV10": {"on_each_member's_sign": {"agree": 6, "disagree": 0}, "on_each_pair's_order": {"agree": 15, "disagree": 0}, "mean_difference": 0.263, "mean_absolute_difference_as_percent_of_the_mean_size": 11.7, "mean_absolute_difference_in_changes_between_members_as_percent_of_their_mean_size": 19.3}}}, {"quantity": "the wurtzite phase's d33 with its plane clamped, in pm/V", "methods_and_checks": ["DFT, for one domain at 0 K, from structures that the learned potential PET-MAD proposed. Each functional has its own relaxations. Against measurements, the constants d of stress-free cells in r²SCAN+rVV10 had errors of −22 to +28% (9 values) in AlN and its alloys."], "members": [{"member": "Sc", "r²SCAN+rVV10": 20.3, "r²SCAN": 19.09, "PBEsol": 26.54, "LDA": 27.8}, {"member": "Y", "r²SCAN+rVV10": 11.38, "r²SCAN": 11.19, "PBEsol": 13.61, "LDA": 13.21}, {"member": "Gd", "r²SCAN+rVV10": 9.7, "r²SCAN": 9.53, "PBEsol": 11.51, "LDA": 11.22}, {"member": "La", "r²SCAN+rVV10": 5.83, "r²SCAN": 5.61, "PBEsol": 7.11, "LDA": 6.97}, {"member": "Lu", "r²SCAN+rVV10": 13.58, "r²SCAN": 13.21, "PBEsol": 16.2, "LDA": 16.07}, {"member": "In", "r²SCAN+rVV10": 5.8, "r²SCAN": 5.62, "PBEsol": 6.15, "LDA": 6.02}], "agreement": {"margin": 0.05, "all methods": {"on_each_member's_sign": {"agree": 6, "disagree": 0}, "on_each_pair's_order": {"agree": 14, "disagree": 0, "too_close_to_tell": 1}}, "r²SCAN against r²SCAN+rVV10": {"on_each_member's_sign": {"agree": 6, "disagree": 0}, "on_each_pair's_order": {"agree": 14, "disagree": 0, "too_close_to_tell": 1}, "mean_difference": -0.39, "mean_absolute_difference_as_percent_of_the_mean_size": 3.5, "mean_absolute_difference_in_changes_between_members_as_percent_of_their_mean_size": 6.0}, "PBEsol against r²SCAN+rVV10": {"on_each_member's_sign": {"agree": 6, "disagree": 0}, "on_each_pair's_order": {"agree": 14, "disagree": 0, "too_close_to_tell": 1}, "mean_difference": 2.42, "mean_absolute_difference_as_percent_of_the_mean_size": 21.8, "mean_absolute_difference_in_changes_between_members_as_percent_of_their_mean_size": 34.8}, "LDA against r²SCAN+rVV10": {"on_each_member's_sign": {"agree": 6, "disagree": 0}, "on_each_pair's_order": {"agree": 14, "disagree": 0, "too_close_to_tell": 1}, "mean_difference": 2.45, "mean_absolute_difference_as_percent_of_the_mean_size": 22.1, "mean_absolute_difference_in_changes_between_members_as_percent_of_their_mean_size": 41.8}}}, {"quantity": "the wurtzite phase's thickness coupling kt², in %", "methods_and_checks": ["DFT, for one domain at 0 K, from structures that the learned potential PET-MAD proposed. Each functional has its own relaxations. Against measurements, the coupling of stress-free cells in r²SCAN+rVV10 had errors of −4 to +94% (7 values) in AlN and its alloys."], "members": [{"member": "Sc", "r²SCAN+rVV10": 33.6, "r²SCAN": 31.6, "PBEsol": 39.6, "LDA": 42.1}, {"member": "Y", "r²SCAN+rVV10": 17.2, "r²SCAN": 16.5, "PBEsol": 20.0, "LDA": 20.4}, {"member": "Gd", "r²SCAN+rVV10": 13.6, "r²SCAN": 13.0, "PBEsol": 16.1, "LDA": 16.5}, {"member": "La", "r²SCAN+rVV10": 4.5, "r²SCAN": 4.0, "PBEsol": 5.8, "LDA": 6.1}, {"member": "Lu", "r²SCAN+rVV10": 23.4, "r²SCAN": 22.4, "PBEsol": 26.5, "LDA": 27.4}, {"member": "In", "r²SCAN+rVV10": 9.1, "r²SCAN": 8.5, "PBEsol": 9.0, "LDA": 9.4}], "agreement": {"margin": 0.15, "all methods": {"on_each_member's_sign": {"agree": 6, "disagree": 0}, "on_each_pair's_order": {"agree": 15, "disagree": 0}}, "r²SCAN against r²SCAN+rVV10": {"on_each_member's_sign": {"agree": 6, "disagree": 0}, "on_each_pair's_order": {"agree": 15, "disagree": 0}, "mean_difference": -0.9, "mean_absolute_difference_as_percent_of_the_mean_size": 5.3, "mean_absolute_difference_in_changes_between_members_as_percent_of_their_mean_size": 4.6}, "PBEsol against r²SCAN+rVV10": {"on_each_member's_sign": {"agree": 6, "disagree": 0}, "on_each_pair's_order": {"agree": 15, "disagree": 0}, "mean_difference": 2.6, "mean_absolute_difference_as_percent_of_the_mean_size": 15.6, "mean_absolute_difference_in_changes_between_members_as_percent_of_their_mean_size": 18.9}, "LDA against r²SCAN+rVV10": {"on_each_member's_sign": {"agree": 6, "disagree": 0}, "on_each_pair's_order": {"agree": 15, "disagree": 0}, "mean_difference": 3.42, "mean_absolute_difference_as_percent_of_the_mean_size": 20.2, "mean_absolute_difference_in_changes_between_members_as_percent_of_their_mean_size": 25.3}}}, {"quantity": "the wurtzite phase's C33, in GPa", "methods_and_checks": ["DFT, for one domain at 0 K, from structures that the learned potential PET-MAD proposed. Each functional has its own relaxations. Against measurements, the stiffness of stress-free cells in r²SCAN+rVV10 had errors of −16 to +14% (19 values) in AlN and its alloys."], "members": [{"member": "Sc", "r²SCAN+rVV10": 162.0, "r²SCAN": 166.0, "PBEsol": 136.0, "LDA": 137.0}, {"member": "Y", "r²SCAN+rVV10": 209.0, "r²SCAN": 208.0, "PBEsol": 189.0, "LDA": 199.0}, {"member": "Gd", "r²SCAN+rVV10": 220.0, "r²SCAN": 219.0, "PBEsol": 201.0, "LDA": 212.0}, {"member": "La", "r²SCAN+rVV10": 228.0, "r²SCAN": 225.0, "PBEsol": 212.0, "LDA": 223.0}, {"member": "Lu", "r²SCAN+rVV10": 198.0, "r²SCAN": 198.0, "PBEsol": 176.0, "LDA": 184.0}, {"member": "In", "r²SCAN+rVV10": 287.0, "r²SCAN": 287.0, "PBEsol": 271.0, "LDA": 286.0}], "agreement": {"margin": 1.5, "all methods": {"on_each_member's_sign": {"agree": 6, "disagree": 0}, "on_each_pair's_order": {"agree": 15, "disagree": 0}}, "r²SCAN against r²SCAN+rVV10": {"on_each_member's_sign": {"agree": 6, "disagree": 0}, "on_each_pair's_order": {"agree": 15, "disagree": 0}, "mean_difference": -0.167, "mean_absolute_difference_as_percent_of_the_mean_size": 0.7, "mean_absolute_difference_in_changes_between_members_as_percent_of_their_mean_size": 5.4}, "PBEsol against r²SCAN+rVV10": {"on_each_member's_sign": {"agree": 6, "disagree": 0}, "on_each_pair's_order": {"agree": 15, "disagree": 0}, "mean_difference": -19.8, "mean_absolute_difference_as_percent_of_the_mean_size": 9.1, "mean_absolute_difference_in_changes_between_members_as_percent_of_their_mean_size": 9.5}, "LDA against r²SCAN+rVV10": {"on_each_member's_sign": {"agree": 6, "disagree": 0}, "on_each_pair's_order": {"agree": 15, "disagree": 0}, "mean_difference": -10.5, "mean_absolute_difference_as_percent_of_the_mean_size": 4.8, "mean_absolute_difference_in_changes_between_members_as_percent_of_their_mean_size": 20.5}}}]}